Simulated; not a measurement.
{"material": "amorphous Zr₀.₇Ti₀.₃O₂ on GaN", "family": "amorphous insulators on GaN and silicon carbide", "design": {"channel": "GaN", "host": "Zr", "guest": "Ti", "share": 0.3, "nitrogen": 0}, "what": "one cell of amorphous Zr₀.₇Ti₀.₃O₂", "formula": "Ti10Zr23O66", "method": "Quenched from the melt with the learned potential PET-MAD, which also gave the vibrations, and relaxed with its cell in r²SCAN (our DFT code). The gap with vibrations is from one snapshot, so its difference from the gap at rest is noisy. A gap is at Γ. It passes over one filled level for every 20 anions, and up to as many empty ones that are spread over fewer than ten atoms. The optical permittivity is from r²SCAN in VASP.", "check_against_measurements": {"summary": "Barriers for holes were compared with 18 photoemission values from three groups, mostly of simple oxides on GaN. A change of insulator within one group's values was 0.63 eV off, against 1.03 eV for predicting no change, but among the metal oxides alone it was hardly better than predicting no change. Barriers for electrons failed the same check (1.6 eV off, no better than no change), and oxynitrides, the interface's own dipole and the other properties are unchecked.", "properties": {"barrier for holes": {"bar": "missed, with an error in a change of 0.63 eV, where 0.5 was allowed and predicting no change gives 1.03", "least_change_taken_as_resolved": "0.65 eV"}}, "failed": {"barrier for electrons": "an error in a change of 1.63 eV, against a bar of 0.50 and 1.60 for predicting no change"}}, "known_limit": "Against 12 measured cases on GaN and SiC, ten of this method's conduction edges were within about 0.8 eV, as often high as low. MgO's was about 3 eV too low, and that of an oxide of Al and Ti 1.5 eV too high. So a change in the barrier for electrons between insulators was no better than predicting none.", "caveats": ["By our own rule, a cell is partly crystallised if its cations' strongest Bragg peak is over half a perfect crystal's. Glassy ones have 0.15 to 0.4 of it, and some lie between.", "The hybrid's gaps of these glasses can miss those of real films by about 2 eV either way. Silica's is 9.9 eV against a measured 8.9 (Afanas'ev and Stesmans, 2000), and MgO's barriers on GaN are 2.3 eV for holes and 0.1 for electrons, against a measured 1.2 and 2.8 (Supardan and colleagues, 2019)."], "quench_ps": 13.8, "partly_crystallised": false, "density_g_cm3": 4.837, "optical_permittivity_zz": 4.619, "gap_ev": {"r2scan": 3.453, "hse06": 4.631, "dielectric_dependent_pbe0": 5.077, "dielectric_dependent_pbe0_with_vibrations": 5.157}, "cations": {"Ti": {"anions_around": 5.8, "median_bond_angstrom": 1.925}, "Zr": {"anions_around": 6.435, "median_bond_angstrom": 2.132}}, "largest_force_left_ev_angstrom": 0.023, "structure_from_learned_potential": {"lattice_angstrom": [[10.753, 0.0, 0.0], [0.0, 10.753, 0.0], [0.0, 0.0, 10.753]], "sites_fractional": [["Ti", 0.4835, 0.9908, 0.649], ["Ti", 0.2186, 0.1287, 0.4722], ["Ti", 0.6959, 0.4465, 0.4828], ["Zr", 0.3347, 0.8369, 0.8838], ["Zr", 0.4266, 0.3327, 0.5965], ["O", 0.3705, 0.672, 0.4853], ["O", 0.9983, 0.1795, 0.3487], ["Zr", 0.5143, 0.6311, 0.3769], ["O", 0.8388, 0.3374, 0.4421], ["O", 0.4217, 0.0081, 0.811], ["O", 0.5394, 0.5135, 0.5373], ["O", 0.1707, 0.7848, 0.9721], ["O", 0.0278, 0.2204, 0.9437], ["Ti", 0.3027, 0.1101, 0.1062], ["O", 0.931, 0.8429, 0.6951], ["O", 0.9676, 0.9094, 0.9806], ["O", 0.5924, 0.9824, 0.1358], ["O", 0.5304, 0.1674, 0.6445], ["Zr", 0.9603, 0.7048, 0.5303], ["O", 0.722, 0.1774, 0.8979], ["O", 0.5935, 0.7956, 0.3291], ["O", 0.5782, 0.2929, 0.4479], ["Ti", 0.0505, 0.8331, 0.8522], ["O", 0.329, 0.4929, 0.6457], ["Zr", 0.7229, 0.7852, 0.7317], ["O", 0.9352, 0.9242, 0.4454], ["Zr", 0.0711, 0.2829, 0.1213], ["Zr", 0.8859, 0.0856, 0.9542], ["O", 0.7495, 0.9465, 0.9552], ["O", 0.4468, 0.5399, 0.2357], ["O", 0.9508, 0.6427, 0.3631], ["O", 0.0833, 0.8453, 0.2071], ["O", 0.7363, 0.4629, 0.9802], ["O", 0.9091, 0.6499, 0.0983], ["O", 0.83, 0.8955, 0.2306], ["Zr", 0.9309, 0.3962, 0.6158], ["Zr", 0.1375, 0.1664, 0.7907], ["O", 0.1331, 0.7812, 0.5287], ["O", 0.3344, 0.9373, 0.0715], ["O", 0.7292, 0.3155, 0.6393], ["Zr", 0.6964, 0.3475, 0.8274], ["O", 0.2608, 0.1409, 0.9299], ["O", 0.2776, 0.2984, 0.0886], ["O", 0.4896, 0.1677, 0.0237], ["Zr", 0.5788, 0.0211, 0.9267], ["Zr", 0.18, 0.5176, 0.7566], ["Zr", 0.2854, 0.8491, 0.4646], ["O", 0.2701, 0.4579, 0.9123], ["Zr", 0.7981, 0.7991, 0.069], ["O", 0.1841, 0.6295, 0.1833], ["O", 0.0458, 0.4608, 0.0248], ["Zr", 0.3007, 0.494, 0.1107], ["O", 0.6363, 0.9474, 0.7387], ["O", 0.335, 0.0283, 0.5423], ["O", 0.2992, 0.2767, 0.4738], ["O", 0.3086, 0.2564, 0.7333], ["O", 0.6467, 0.6888, 0.1132], ["Zr", 0.5701, 0.1522, 0.2163], ["Zr", 0.6244, 0.4812, 0.133], ["O", 0.1558, 0.4148, 0.2372], ["O", 0.4136, 0.8327, 0.6301], ["O", 0.5216, 0.8423, 0.946], ["O", 0.5187, 0.368, 0.7886], ["O", 0.047, 0.6464, 0.8244], ["O", 0.8652, 0.4351, 0.787], ["Ti", 0.4267, 0.647, 0.6545], ["Zr", 0.0028, 0.9975, 0.2691], ["Zr", 0.7333, 0.9082, 0.4024], ["O", 0.9172, 0.3781, 0.2061], ["O", 0.0957, 0.115, 0.5942], ["O", 0.0471, 0.5431, 0.5973], ["O", 0.6751, 0.5249, 0.3324], ["O", 0.9026, 0.1345, 0.1412], ["O", 0.3093, 0.6781, 0.7797], ["O", 0.8076, 0.7121, 0.8844], ["O", 0.0834, 0.3451, 0.7249], ["O", 0.593, 0.0007, 0.4986], ["O", 0.4792, 0.4269, 0.0367], ["Zr", 0.9129, 0.5506, 0.9311], ["Ti", 0.8512, 0.2459, 0.2955], ["Ti", 0.2229, 0.7912, 0.1413], ["Zr", 0.0169, 0.5477, 0.2213], ["O", 0.5793, 0.669, 0.7238], ["O", 0.1434, 0.1022, 0.1579], ["O", 0.8155, 0.0854, 0.5793], ["O", 0.1764, 0.9943, 0.3753], ["O", 0.6738, 0.3059, 0.1923], ["O", 0.3937, 0.1323, 0.2546], ["Zr", 0.4963, 0.8122, 0.1405], ["Ti", 0.9525, 0.0048, 0.6115], ["O", 0.174, 0.9292, 0.7917], ["Ti", 0.6625, 0.1681, 0.5316], ["O", 0.7596, 0.7814, 0.5406], ["Zr", 0.381, 0.2987, 0.9099], ["O", 0.8101, 0.5431, 0.5671], ["O", 0.3504, 0.8066, 0.2796], ["O", 0.7247, 0.1133, 0.3434], ["O", 0.9633, 0.0697, 0.7794], ["O", 0.3698, 0.6962, 0.0514]]}, "structure_after_r2scan": {"lattice_angstrom": [[10.911, -0.41, -0.326], [-0.41, 10.612, -0.036], [-0.326, -0.036, 10.797]], "sites_fractional": [["Ti", 0.4883, 0.0019, 0.6572], ["Ti", 0.2139, 0.1249, 0.4791], ["Ti", 0.701, 0.4331, 0.4693], ["Zr", 0.3192, 0.8571, 0.8823], ["Zr", 0.4183, 0.3402, 0.6119], ["O", 0.4007, 0.6871, 0.488], ["O", 0.0011, 0.163, 0.3635], ["Zr", 0.5485, 0.6431, 0.4002], ["O", 0.8458, 0.3276, 0.4423], ["O", 0.4291, 0.0284, 0.8143], ["O", 0.553, 0.4828, 0.5288], ["O", 0.1573, 0.7885, 0.9689], ["O", 0.0342, 0.2145, 0.9434], ["Ti", 0.3016, 0.1175, 0.1127], ["O", 0.9221, 0.8287, 0.6813], ["O", 0.9633, 0.9126, 0.9751], ["O", 0.5795, 0.9898, 0.1398], ["O", 0.5305, 0.1781, 0.6337], ["Zr", 0.9754, 0.6924, 0.5285], ["O", 0.7216, 0.1714, 0.8972], ["O", 0.598, 0.8061, 0.3155], ["O", 0.5951, 0.2715, 0.4113], ["Ti", 0.0364, 0.8279, 0.8517], ["O", 0.3274, 0.5028, 0.6513], ["Zr", 0.7166, 0.7845, 0.7215], ["O", 0.935, 0.8997, 0.4503], ["Zr", 0.0797, 0.2847, 0.1199], ["Zr", 0.8838, 0.083, 0.949], ["O", 0.7418, 0.9444, 0.9738], ["O", 0.4585, 0.5871, 0.2422], ["O", 0.9571, 0.6294, 0.3619], ["O", 0.071, 0.8353, 0.1935], ["O", 0.7305, 0.4591, 0.9676], ["O", 0.8921, 0.6301, 0.1026], ["O", 0.8312, 0.8939, 0.2325], ["Zr", 0.9293, 0.3888, 0.6184], ["Zr", 0.1334, 0.1625, 0.7926], ["O", 0.1487, 0.7684, 0.5211], ["O", 0.3252, 0.9448, 0.0644], ["O", 0.7323, 0.3034, 0.6304], ["Zr", 0.6942, 0.3353, 0.8176], ["O", 0.2608, 0.1412, 0.9298], ["O", 0.2814, 0.3009, 0.0926], ["O", 0.4922, 0.1797, 0.0302], ["Zr", 0.5769, 0.0254, 0.9461], ["Zr", 0.1793, 0.5193, 0.7655], ["Zr", 0.2947, 0.8531, 0.459], ["O", 0.273, 0.4595, 0.9184], ["Zr", 0.8075, 0.7955, 0.0693], ["O", 0.1932, 0.6387, 0.1973], ["O", 0.0419, 0.4648, 0.0252], ["Zr", 0.3107, 0.5096, 0.122], ["O", 0.6329, 0.9431, 0.7423], ["O", 0.335, 0.0339, 0.5435], ["O", 0.2981, 0.278, 0.4759], ["O", 0.3021, 0.262, 0.7373], ["O", 0.6476, 0.6956, 0.0997], ["Zr", 0.5733, 0.1657, 0.224], ["Zr", 0.6424, 0.4918, 0.1276], ["O", 0.1713, 0.4222, 0.233], ["O", 0.3922, 0.8458, 0.6475], ["O", 0.5008, 0.8458, 0.948], ["O", 0.5187, 0.3685, 0.7971], ["O", 0.0391, 0.6399, 0.8166], ["O", 0.8675, 0.4191, 0.7909], ["Ti", 0.4111, 0.6661, 0.6646], ["Zr", 0.0092, 0.9898, 0.2646], ["Zr", 0.7395, 0.9152, 0.4025], ["O", 0.9405, 0.3697, 0.2178], ["O", 0.0965, 0.1035, 0.5981], ["O", 0.0566, 0.5346, 0.5969], ["O", 0.6842, 0.5289, 0.3306], ["O", 0.9119, 0.1335, 0.1393], ["O", 0.2941, 0.688, 0.7861], ["O", 0.8162, 0.7161, 0.8765], ["O", 0.0793, 0.3381, 0.7269], ["O", 0.5817, 0.9989, 0.4967], ["O", 0.4807, 0.4395, 0.0543], ["Zr", 0.9095, 0.549, 0.9279], ["Ti", 0.8671, 0.2343, 0.2973], ["Ti", 0.2192, 0.8022, 0.1418], ["Zr", 0.0266, 0.551, 0.2187], ["O", 0.5664, 0.6662, 0.7268], ["O", 0.1442, 0.1032, 0.1627], ["O", 0.8073, 0.0565, 0.5579], ["O", 0.1731, 0.9875, 0.3765], ["O", 0.6887, 0.3144, 0.1853], ["O", 0.3967, 0.1374, 0.2559], ["Zr", 0.4938, 0.8037, 0.142], ["Ti", 0.9493, 0.9952, 0.6076], ["O", 0.1548, 0.9358, 0.7887], ["Ti", 0.6615, 0.1614, 0.5197], ["O", 0.7095, 0.7685, 0.5306], ["Zr", 0.3824, 0.3047, 0.92], ["O", 0.8196, 0.5379, 0.5653], ["O", 0.3454, 0.8341, 0.2753], ["O", 0.7298, 0.1052, 0.3345], ["O", 0.9469, 0.0671, 0.771], ["O", 0.3495, 0.6995, 0.0517]]}, "run_times": ["r²SCAN and HSE06 on the channel's crystal in our DFT code (4 atoms): 11 s on 16 vCPUs (Intel Xeon).", "melt, quench and vibrations of the glass with PET-MAD, 6 runs (99 atoms): 1,515 to 1,631 s each on 4 vCPUs (AMD EPYC).", "r²SCAN relaxation of the glass in our DFT code, 6 runs (99 atoms): 95 to 451 s each on 16 vCPUs (AMD EPYC, Intel Xeon).", "levels of the glass in our DFT code, once with HSE06 and twice with dielectric-dependent PBE0, 6 runs (99 atoms): 178 to 382 s each on 16 vCPUs (AMD EPYC, Intel Xeon).", "melt and quench of the insulator on the channel with PET-MAD, 10 runs (285 atoms): 731 to 1,541 s each on 16 vCPUs (AMD EPYC, Intel Xeon).", "r²SCAN relaxation of the stack in our DFT code, 10 runs (375 atoms): 369 to 845 s each on 16 vCPUs (AMD EPYC, Intel Xeon)."]}